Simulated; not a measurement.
{"title": "A matched pair for the selective deposition of B-doped Si or SiGe: B₂H₆, with no inhibitor, on bare SiGe and on SiO₂", "precursor": "B₂H₆ [diborane]", "series": ["Selective deposition: B₂H₆ [diborane], with no inhibitor, on two surfaces. The first is each member in turn, and the second is amorphous SiO₂ with 4.1 OH per nm²", "Selective deposition: each precursor, with no inhibitor, on two surfaces. The first is bare Si₀.₅Ge₀.₅(100), with buckled dimers (p(2×2)), and the second is amorphous SiO₂ with 4.1 OH per nm²"], "method": "Plane-wave PAW DFT, on periodic slabs. Learned potentials quenched any glass and proposed the poses and paths, and r²SCAN+rVV10 refined the lowest, so it gives the structures, bond lengths and charges. The other functionals' energies are single points on those structures, with hybrids only where the slab has a gap. A lower pose or path may exist, and only a few sorts of first reaction were searched.", "known_errors": "Such calculations failed our test of whether they predict a measured selectivity. A kinetic rule, which we fixed beforehand, turned their energies into a call of growth on one surface, on the other, or with no selectivity. It was right for 22 of 50 published cases (44%), where always saying “no selectivity” is right for 25. Of the 25 selective cases it got 6 and had 3 backwards, and it called 9 of the other 25 selective. Where all the functionals agreed it was right for 19 of 38. On 24 further cases it got 11, as does that same guess. This tests the slabs, the energies and that rule together, and says nothing of any one energy's accuracy. The simpler comparisons of rates that are given here weren't tested themselves, and neither they nor the methods' agreement should be read as a forecast of whether or where a film grows. Each surface is one small, ideal patch, which is taken to stay as it is. A rate is that of the most reactive site that was found, however scarce, so a face with few such sites can seem as reactive as one with many. Steps, grain boundaries, dirt, later reactions, the precursor's decomposition in the gas and the growth of nuclei are left out, so a ratio of first steps' rates isn't a film's selectivity. This method's transition states missed our check against measurements: r²SCAN+rVV10 put 18 of 19, mostly of small molecules on silicon and metals, lower against the gas than experiments do, and was off by 0.38 eV on average (76% of their mean size, or 3.7 decades in a rate at 250 °C), and rev-vdW-DF2 by 0.30 eV (59%). A second check judged r²SCAN+rVV10's mean errors by pass marks that we fixed beforehand. Its measurements are mostly of small molecules, and its desorptions mostly of weakly bound ones, near 200 K. The 55 free-energy barriers to desorption from metals were 22% off, mostly too high, which passes, but is no better than guessing one value for all (rev-vdW-DF2 was 30% off, mostly too low, and misses). Without Au and Ag r²SCAN+rVV10's error is 32%, which would miss. The 31 on bare oxides and graphite were 18% off, which passes (rev-vdW-DF2 was 29% off, and misses). The 20 prefactors of desorption were 1.5 decades off, mostly too high, which only just passes, but is no better than guessing one value for all. The 16 free-energy barriers to a first reaction on metals were 26% off, mostly too low, which misses (rev-vdW-DF2 was 26% off, mostly too low, and misses). The 14 free-energy barriers to a layer's decomposition on metals were 51% off, mostly too high, which misses, and is no better than guessing one value for all (rev-vdW-DF2 was 50% off, and misses). The worst was four times too high, in a perfect layer that left its fragments no free site, and 3 more layers gave no value. The 10 chances that a precursor reacts at a collision were 4.2 decades off, too high in 8, which misses, and is no better than guessing one value for all (rev-vdW-DF2 was 4.0 decades off, too high in 8, and misses). About half of those references are our estimates from the dose that saturates a face, whereas the calculation is for its best site. The 12 chances that H₂ or CH₄ reacts at a collision with a metal were 1.6 decades off, too high in 12, which passes (rev-vdW-DF2 was 1.0 decades off, too high in 10, and passes). The 43 full layers' densities were 27% off, which misses. On metals the outcome was right for 42 of 43 molecules that react on heating, and 18 of 27 that leave whole, which misses. Another 5 of its slowest cases hadn't ended. No rate was checked for a precursor of Mo, Ru or Hf, on a native oxide, or for any precursor on a layer. The SiO₂ slab isn't in its lowest form. The values here count from the slab as it was prepared, unless they say otherwise.", "definitions": "Energies are electronic ones, in eV, with no zero-point term. A binding energy, a top and a reaction energy count from the surface and the molecule apart, and are negative where they lie lower. A reaction's top is its highest saddle, or what stands in for one, and its products may lie higher still. Its barrier is that top above the whole molecule's bound state, as it's given. No barrier was searched between that state and the gas or a path's start, so the desorption barrier is taken as the binding's size. A reaction's values are those of the site where its path was followed, and its product may lie lower at another. A table of the fastest reaction's rates takes each method's own fastest at each temperature. A star marks what is bound to the surface, and ·H a molecule or ligand that has taken up a hydrogen.", "rates": {"about": "Rates are by transition-state theory, from each named method's energies on r²SCAN+rVV10's structures, with a value for each temperature. The spread is the range of the methods' logarithms. rev-vdW-DF2 and optB88-vdW are close kin, so their agreement shows little. Gases are ideal, with their translation, rigid rotation, symmetry number and spin. Calculated vibrations are r²SCAN+rVV10's harmonic ones, of the whole molecule and of the surface's light atoms that it engages. A small imaginary one counts as real, and any under 50 cm⁻¹ is raised to that. Every site is taken to cover 0.2 nm², to match the calculated one, to ignore its neighbours and to trap each molecule that strikes it while it's empty. Desorption follows from that by detailed balance. “At once” marks a constant over kT/h, about 10¹³ s⁻¹, where this theory fails and no spread is given. A reaction's rate is how fast an unreacted site is converted for good, if that were its only reaction. A product can fall back until its by-product leaves, or until a further step uses it up, which is assumed to take a second. Only the time that a site spends unreacted is counted, so a rate can exceed that step's. The rate includes the wait for a molecule, so it can't exceed the collisions, and methods that all reach that limit may still differ on the barrier. Tunnelling, other conformers and a weakly bound molecule's free gliding are left out, so the spread isn't the whole error. These are single steps on an ideal face, and not rates of growth.", "celsius": [400, 500, 600], "pressures_Pa": {"precursor": 10}}, "surfaces": {"bare SiGe": {"is": "bare Si₀.₅Ge₀.₅(100), with buckled dimers (p(2×2))", "note": "The alloy is one random arrangement, with each layer half Ge and every dimer Si–Ge, whereas Ge gathers at a real face.", "slab's_band_edges_from_the_vacuum_eV": {"r²SCAN+rVV10": {"highest_filled": -5.3, "lowest_empty": -4.73}, "HSE06-D3(BJ)": {"highest_filled": -5.44, "lowest_empty": -4.52}}}, "SiO₂": {"is": "amorphous SiO₂ with 4.1 OH per nm²", "note": "This is one patch of 1.5 nm² of one glass, whose sites differ from each other and from other patches'. It has strained small rings, and hollows about 5 Å deep.", "slab's_band_edges_from_the_vacuum_eV": {"r²SCAN+rVV10": {"highest_filled": -8.15, "lowest_empty": -1.93}, "HSE06-D3(BJ)": {"highest_filled": -9.09, "lowest_empty": -1.75}}}}, "precursor_on_the_clean_surfaces": {"bare SiGe": {"cell": "1.22 nm², 72 atoms before the gas, 2×2 k-points and 510 eV", "doubts": ["Scissions were searched for within a row of dimers. One across the trough between two rows is given only if a pose fell that way, and its top might be lower, as one molecule's was by 0.25 eV."], "whole_molecule": {"held_by": "one of its H, which bridges to the face's Si", "shortest_distances_Å": {"its H to the face's Si": 1.92}, "its_most_stretched_bond": "B–H, by 4%", "binding_energy_eV": {"r²SCAN+rVV10": -0.41, "rev-vdW-DF2": -0.35, "optB88-vdW": -0.4, "HSE06-D3(BJ)": -0.49, "spread": "0.14 eV (34%)"}, "vibrations": "calculated", "desorption": {"log10_prefactor_per_second_at_500_C": 14.9, "log10_rate_constant_per_second": {"r²SCAN+rVV10": [12.8, 13.1, "at once"], "rev-vdW-DF2": ["at once", "at once", "at once"], "optB88-vdW": [12.9, 13.1, "at once"], "HSE06-D3(BJ)": [12.2, 12.6, 12.8]}}}, "fastest_reaction_by_r²SCAN+rVV10_at_500_C": {"equation": "B₂H₆ → B₂H₅* + H*", "doubts": ["Some of these results are doubtful; see the notes after them."], "sort": "scission of its B–H bond", "lengths_at_its_top_Å": {"B–H, parting": 1.23, "B–Ge, forming": 2.66, "H–Si, forming": 3.56}, "barrier_eV": {"r²SCAN+rVV10": 0.14, "rev-vdW-DF2": 0.2, "optB88-vdW": 0.23, "HSE06-D3(BJ)": 0.18, "spread": "0.09 eV (64%)"}, "top_eV": {"r²SCAN+rVV10": -0.27, "rev-vdW-DF2": -0.15, "optB88-vdW": -0.17, "HSE06-D3(BJ)": -0.32, "spread": "0.17 eV (63%)"}, "reaction_energy_eV": {"rev-vdW-DF2": -1.08, "optB88-vdW": -1.13, "HSE06-D3(BJ)": -1.39}, "vibrations": "calculated", "log10_prefactor_per_second_at_500_C": 11.7, "notes_on_the_results": {"doubts": ["By r²SCAN+rVV10 at 500 °C its product mostly falls back, so its rate rests on the assumed further step, and would be higher if that is quicker."]}}}, "SiO₂": {"cell": "1.45 nm², 101 atoms before the gas, 1×1 k-points and 540 eV", "whole_molecule": {"held_by": "no bond or hydrogen bond, going by distances", "shortest_distances_Å": {"its B to the face's H": 2.43}, "bader_charge_of_the_bound_molecule_e": 0.02, "binding_energy_eV": {"r²SCAN+rVV10": -0.38, "rev-vdW-DF2": -0.39, "optB88-vdW": -0.52, "HSE06-D3(BJ)": -0.44, "ωB97M-V": -0.41, "spread": "0.14 eV (37%)"}, "vibrations": "calculated", "desorption": {"log10_prefactor_per_second_at_500_C": 14.1, "log10_rate_constant_per_second": {"r²SCAN+rVV10": [12.5, 12.7, 12.8], "rev-vdW-DF2": [12.4, 12.7, 12.8], "optB88-vdW": [11.5, 11.8, 12.1], "HSE06-D3(BJ)": [12.0, 12.3, 12.5], "ωB97M-V": [12.2, 12.5, 12.7], "spread": [1.0, 0.9, 0.7]}}}, "fastest_reaction_by_r²SCAN+rVV10_at_500_C": {"equation": "O–H* + B₂H₆ → O–BH₂* + BH₃* + H₂, with further changes of bonds", "sort": "exchange of its H with the face's O–H", "lengths_at_its_top_Å": {"O–H, parting": 0.97, "B–H, parting": 1.71, "H–H, forming": 2.11, "B–O, forming": 1.73}, "barrier_eV": {"r²SCAN+rVV10": 0.89, "rev-vdW-DF2": 0.92, "optB88-vdW": 0.97, "HSE06-D3(BJ)": 0.95, "ωB97M-V": 0.98, "spread": "0.09 eV (10%)"}, "top_eV": {"r²SCAN+rVV10": 0.51, "rev-vdW-DF2": 0.53, "optB88-vdW": 0.46, "HSE06-D3(BJ)": 0.51, "ωB97M-V": 0.56, "spread": "0.10 eV (20%)"}, "reaction_energy_with_the_by_product_in_the_gas_eV": {"r²SCAN+rVV10": 0.11, "rev-vdW-DF2": 0.05, "optB88-vdW": -0.16, "HSE06-D3(BJ)": 0.19, "ωB97M-V": -0.04, "spread": "0.35 eV (318%)"}, "the_same_with_the_product_settled_to_a_lower_form_which_the_rates_do_not_use_eV": {"r²SCAN+rVV10": -0.09, "rev-vdW-DF2": -0.18, "optB88-vdW": -0.37, "HSE06-D3(BJ)": -0.01, "ωB97M-V": -0.22, "spread": "0.36 eV"}, "desorption_barrier_of_the_by_product_eV": {"r²SCAN+rVV10": 0.18, "rev-vdW-DF2": 0.17, "optB88-vdW": 0.13, "HSE06-D3(BJ)": 0.24, "ωB97M-V": 0.07, "spread": "0.17 eV (94%)"}, "vibrations": "calculated", "log10_prefactor_per_second_at_500_C": 11.1, "notes_on_the_results": {"doubts": ["Bonds other than its own changed too, and the energies include that."]}}}}, "comparison": {"about": "These are calculated steps on ideal slabs, and no forecast of whether or where a film grows, even where the methods agree. A rule that we built on such steps called 22 of 50 published cases of selective deposition rightly (44%), where always saying “no selectivity” gets 25. What follows comes from the same states as the rates above. The precursor's uptake is how often an empty site gains it for at least a second. Where the bound molecule stays that long, every collision is assumed to count, less any that a calculated saddle before that state turns back. Otherwise it's the collisions times the chance of its likeliest reaction that leaves its central atom there. It has a range where a product can fall back or carry that atom off, or where the whole molecule, if it ignored its neighbours, would fill most sites but leaves within a second, as the further step that uses that state up takes a second or no time. Where r²SCAN+rVV10 has a by-product leave within that second, its calculated exit is the further step, and gives no range.", "log10_of_the_precursor's_uptake_on_bare SiGe_over_that_on_SiO₂": {"r²SCAN+rVV10": ["2.3 to 6.0", "0.4 to 5.2", "-1.1 to 4.6"], "rev-vdW-DF2": ["0.1 to 5.2", "-1.5 to 4.5", "-2.7 to 4.0"], "optB88-vdW": ["-0.1 to 4.8", "-1.7 to 4.2", "-2.9 to 3.7"], "HSE06-D3(BJ)": ["2.2 to 6.3", "0.3 to 5.4", "-1.1 to 4.8"], "spread": [2.4, 2.1, 1.8]}, "at_500_C": "By r²SCAN+rVV10, on bare SiGe the precursor is taken up by reacting (B₂H₆ → B₂H₅* + H*), at about 10^-2 s⁻¹, or at about 10^2 s⁻¹ if that product, which can fall back, is used up at once. On bare SiGe that reaction may have an easier way than the one that is given, so the rate may be too low. On SiO₂ the precursor is taken up by reacting (O–H* + B₂H₆ → O–BH₂* + BH₃* + H₂, with further changes of bonds), at about 10^-3 s⁻¹. Its calculated uptake is left undecided between the two by all 4 methods."}, "run_times": {"about": "Measured hours of all the calculations that this pair draws on, most of which other records share. A card is a GPU.", "programs": ["dft", "dft", "PET-MAD-S 1.6.0", "simple-dftd3 1.7"], "r²SCAN+rVV10": {"core_hours": 94.52}, "rev-vdW-DF2": {"core_hours": 7.29}, "optB88-vdW": {"core_hours": 5.48}, "HSE06-D3(BJ)": {"core_hours": 27.86}, "ωB97M-V": {"core_hours": 41.43, "card_hours": 0.01}, "searches, and other runs": {"core_hours": 51.01, "card_hours": 0.09}}}